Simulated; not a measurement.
{"fragment": "CH3C(CH)OH", "formula": "C3H5O", "face": "RhAl(110)", "about": "Part of a network of reactions for the thermal atomic layer deposition of RhAl on itself. The slab was cut from the crystal at rev-vdW-DF2's lattice (a = 2.990 Å), and is 6.4 Å thick, with its lowest 50% of atoms held and Al and Rh outermost. In rev-vdW-DF2 it had the lowest surface energy of 8 endings of 5 low-index faces that aren't polar, each in its smallest cell, at chemical potentials midway between those of the film's equilibria with its two neighbouring solids. In rev-vdW-DF2's tests of this slab with Cl, CO and an adatom, a finer k-mesh than the energies' moved an energy of adsorption by up to 0.04 eV (2.3%), a wider cell (where the site was the same) by 0.009 eV (0.5%), and more held layers by 0.06 eV (3.7%), where the percentages are of those energies' mean size.", "method": "Plane-wave PAW DFT. rev-vdW-DF2 made the structures and vibrations, from starts that learned potentials proposed, and r²SCAN+rVV10, optB88-vdW and RPBE are single points on those structures. optB88-vdW is close kin to rev-vdW-DF2, so their agreement shows little, and RPBE has no dispersion, so it binds large fragments too weakly. A star marks what is adsorbed. Each fragment is alone in its cell on a clean face, where a film that grows is crowded and rough. Energies are electronic, with no zero-point energy unless they say so. The slab is Al32Rh32, with its lowest 32 atoms held, in a cell of 1.01 nm² by 25 Å, with a dipole correction. Its k-mesh is 2×2 shifted for structures and 3×3 for energies, which are extrapolated from a Gaussian smearing of 0.2 eV. Each energy had a search for lower electronic states. rev-vdW-DF2's also tested for a magnet, and the other methods have spin only where it found one. Free molecules and solids were relaxed in rev-vdW-DF2 too, in cells and meshes of their own, and each method has one cutoff for them and the slab. Atoms count as bonded within 1.22 times the sum of their covalent radii plus 0.1 Å, and hollows of different stacking aren't told apart. Wavenumbers are with the slab held still, so by the reduced mass the stretch of a bond to one of its atoms is too low, by up to about half where that atom is much the lighter.", "search": "The learned potential PET-MAD relaxed 112 starts, which were made by docking it at random sites. It then tried 64 changes to the lowest. Another learned potential relaxed 144 more starts. DFT relaxed 5 of the proposed structures.", "known_errors": ["Against 9 binding energies of H, O and small molecules on Ru, Rh and Ir, derived from measurements, the mean absolute error was 0.33 eV (29% of the mean size) in rev-vdW-DF2, 0.49 (43%) in r²SCAN+rVV10, 0.33 (29%) in optB88-vdW and 0.29 (25%) in RPBE. In rev-vdW-DF2, all of them were too strong. RPBE's error is mostly that of NH₃ and two alkanes, which it binds too weakly or not at all. In rev-vdW-DF2, 7 differences between them of over 0.2 eV (0.61 on average) were 25% off, and 100% had the right sign. So rev-vdW-DF2 missed our pass mark (0.2 eV and 25%, with differences under 50% off and 85% right in sign). Trends between faces are barely tested. No measured case had a halogen, a precursor or a large ligand, or was on Mo or a compound.", "A random 75 early fragments were searched again, about three times as hard and from another seed. In rev-vdW-DF2 that found a state over 0.1 eV lower (3% of a mean formation energy) in 6 of them, by at most 0.8 eV. The larger ones among them had had about 50 to 65 starts on PET-MAD, where later ones have 112."], "first_starts_that_became_something_else_on_PET-MAD": {"CH3CCH* + OH*": 6}, "formation_energy_eV": {"reaction": "3 CH4(g) + H2O(g) → CH3C(CH)OH* + 4.5 H2(g)", "rev-vdW-DF2": 2.68, "r²SCAN+rVV10": 2.91, "optB88-vdW": 2.72, "RPBE": 4.07, "range": "1.39 eV, 45% of their mean size (0.23 eV without RPBE)", "signs": "agree"}, "in_rev-vdW-DF2": {"bonded": "C to 1 Al and 2 Rh; C to 1 Rh; O to 1 Al", "bonds_to_the_slab_Å": {"C1–Rh(s)": [2.1, 2.23], "C1–Al(s)": [2.36], "C3–Rh(s)": [2.22], "O8–Al(s)": [2.01]}, "own_bonds_Å": {"C1–H2": 1.11, "C1–C3": 1.42, "C3–C4": 1.5, "C4–H5": 1.1, "C4–H6": 1.1, "C4–H7": 1.1, "C3–O8": 1.46, "O8–H9": 0.99}, "bader_charge_e": -0.68, "bader_charges_e": {"C1": -0.42, "H2": 0.0, "C3": 0.27, "C4": 0.04, "H5": 0.02, "H6": 0.01, "H7": 0.03, "O8": -1.18, "H9": 0.56}, "work_function_eV": {"clean": 5.05, "with_it": 4.36}, "d_band_centre_of_the_bonded_atoms_when_clean_eV": -1.61, "largest_move_of_a_slab_atom_Å": 0.16, "poses_and_their_eV_above_it_on_the_structures_mesh": [["C to 1 Al and 2 Rh; C to 1 Rh; O to 1 Al", 0.0], ["C to 1 Al and 2 Rh; C to 1 Rh; O to 1 Al", 0.04], ["C to 1 Al and 1 Rh; O to 1 Al", 0.17], ["C to 1 Al and 1 Rh; C to 1 Rh; O to 1 Al", 0.21], ["C to 1 Al and 1 Rh", 0.3]], "structure_Å": "C1 0.00 0.00 1.49; H2 -0.78 0.53 2.07; C3 0.23 -1.30 2.02; C4 -0.47 -1.86 3.22; H5 0.02 -1.51 4.15; H6 -0.47 -2.96 3.22; H7 -1.52 -1.53 3.22; O8 1.64 -1.69 2.01; H9 1.73 -2.65 2.23; Al(s) -1.52 0.92 -0.07; Rh(s) -0.58 -1.51 -0.04; Rh(s) 1.12 0.79 -0.10; Al(s) 2.14 -1.60 0.07"}, "run_times": ["a search for a fragment's poses with the learned potential PET-MAD (73 atoms): 322 s on 16 vCPUs (AMD EPYC).", "relaxations with a learned potential, and not DFT (73 atoms): 24 s on one shared H100.", "rev-vdW-DF2 relaxation of a slab, 6 runs (64 to 73 atoms): 21 to 523 s each on 16 vCPUs (AMD EPYC, Intel Xeon).", "rev-vdW-DF2 single point on a slab, with a search for lower electronic states, 3 runs (64 to 73 atoms): 12 to 157 s each on 16 vCPUs (AMD EPYC).", "r²SCAN+rVV10 single point on a slab, with a search for lower electronic states, 2 runs (64 to 73 atoms): 72 to 159 s each on 16 vCPUs (AMD EPYC).", "optB88-vdW single point on a slab, with a search for lower electronic states, 2 runs (64 to 73 atoms): 21 to 100 s each on 16 vCPUs (AMD EPYC, Intel Xeon).", "RPBE single point on a slab, with a search for lower electronic states, 2 runs (64 to 73 atoms): 18 to 46 s each on 16 vCPUs (AMD EPYC, Intel Xeon).", "rev-vdW-DF2 force constants of an adsorbate by finite differences in the DFT code, 2 runs (73 atoms): 684 to 913 s each on 16 vCPUs (Intel Xeon)."]}